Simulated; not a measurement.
{"formula": "Y2Rh2Al3", "space_group": "C2/m", "property": "Bader charges", "method": {"name": "r²SCAN, with Bader's analysis of the density", "program": "our DFT code", "known_error": "In our tests on over 100 crystals, our DFT code's and VASP's mean charges of an element differed by 0.01 e in the median, and by about 0.3 e at most, in perchlorates, where our DFT code's match a calculation with all the electrons."}, "notes": ["Sites are numbered by element in the order of the structure's list, and are given only where an element's atoms differ by 0.05 e or more.", "A Bader charge is not an oxidation state: in a salt it's usually smaller, and in an alloy it also counts how the atoms share the space.", "Our own script averages the atoms' charges, and gives any maximum of the density on a bond between two like atoms of a non-metal or metalloid to those atoms.", "Electrons between the atoms, as in an electride, count as an atom's unless the density has a maximum there."], "structure": {"cell": {"a": 10.157, "b": 4.115, "c": 7.049, "beta": 115.26}, "sites": [["Y", "4i", 0.3571, 0, 0.2277], ["Rh", "4i", 0.3675, 0, 0.7934], ["Al", "2a", 0, 0, 0], ["Al", "4i", 0.1426, 0, 0.4399]], "relaxed_in": "r²SCAN", "starting_structure": "a calculated one from the Alexandria database"}, "values": {"mean_charges_e": {"Y": 1.62, "Rh": -3.17, "Al": 1.03}, "charges_of_unlike_sites_e": {"Al1": 1.3, "Al2": 0.9}, "mean_basin_volumes_Å3": {"Y": 16.1, "Rh": 31.4, "Al": 12.7}}, "ground_state": {"method": "r²SCAN", "program": "our DFT code", "energy_above_hull_meV_per_atom": 21, "magnetic_order": "none"}, "run_times": {"this_property": ["Our DFT code, r²SCAN single point with Bader charges (7 atoms, 720 k-points): 11 s on 16 vCPUs (AMD EPYC)."]}}